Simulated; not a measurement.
{"formula": "Y2Cu3Al", "space_group": "P6_3/mmc", "property": "electric field gradients and quadrupole couplings", "method": {"name": "r²SCAN", "program": "dft", "known_error": "In our tests on 74 crystals, 83 quadrupole couplings of various elements lay typically 10% from the measured ones, and within 25% four times in five, though small ones can be far off."}, "notes": ["The gradients are for atoms at rest. Vzz is the tensor's principal value of largest size. A coupling is the size of eQVzz/h, for the isotope's tabulated quadrupole moment Q (Stone, IAEA, INDC(NDS)-0833, 2021)."], "caution": "Some of these results are doubtful; see the notes after them.", "values": {"sites": {"Y": {"Vzz_1e21_V_per_m2": 0.34, "asymmetry": 0.0}, "Cu": {"Vzz_1e21_V_per_m2": -0.87, "asymmetry": 0.43, "Vzz_axis": "at right angles to c", "isotope": "63Cu", "quadrupole_coupling_size_MHz": 4.63, "highest_NQR_line_MHz": 2.38}, "Al": {"Vzz_1e21_V_per_m2": 0.55, "asymmetry": 0.0, "isotope": "27Al", "quadrupole_coupling_size_MHz": 1.95, "highest_NQR_line_MHz": 0.585}}}, "structure": {"cell": {"a": 5.397, "c": 8.334}, "sites": [["Y", "4f", "1/3", "2/3", 0.0516], ["Cu", "6h", 0.8344, 0.6688, 0.25], ["Al", "2a", 0, 0, 0]], "relaxed_in": "r²SCAN", "starting_structure": "a calculated one from the Alexandria database"}, "ground_state": {"method": "r²SCAN", "program": "dft", "energy_above_hull_meV_per_atom": 40, "magnetic_order": "none"}, "notes_on_the_results": {"notes": ["At Cu, a coarser mesh of k-points changes the gradient by 14%.", "By Löwdin's projections, Cu's d orbitals hold 9.71 electrons, and dxy + dx²−y² − (dxz + dyz)/2 − dz² is −0.02, with z along the axis of Vzz. These counts move charge from anions to cations, so they compare only between sites with like neighbours, and to about 0.03 electron. A positive imbalance makes Vzz more positive, but uneven p orbitals, which aren't counted, often outweigh it.", "At Y and Al, a coarser mesh of k-points may change the gradient by up to a quarter, or by 0.04 × 10²¹ V/m² where it is small."]}, "run_times": {"this_property": ["r²SCAN single point with electric field gradients (12 atoms, 1,152 k-points): 18 s on 16 vCPUs (Intel Xeon).", "r²SCAN single point with electric field gradients (12 atoms, 486 k-points): 32 s on 4 vCPUs (Intel Xeon).", "r²SCAN single point (12 atoms, 486 k-points): 38 s on 4 vCPUs (Intel Xeon).", "Together these used 9.5 vCPU-minutes."]}}